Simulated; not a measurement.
{"material": "amorphous Sc₀.₈Ti₀.₂O₁.₆ on InP", "family": "amorphous insulators on silicon, germanium and other cubic channels", "design": {"channel": "InP", "host": "Sc", "guest": "Ti", "share": 0.2, "nitrogen": 0}, "what": "band alignment of amorphous Sc₀.₈Ti₀.₂O₁.₆ and InP(001), as the mean of 10 stacks", "method": "A stack is periodic, with two abrupt interfaces on InP(001), and has no native oxide, interlayer, hydrogen or fixed charge. Both of the channel's faces end in In. The insulator has just enough extra anions to take the electrons of the faces' cut bonds. The insulator was melted and quenched between the faces by the learned potential PET-MAD, with every mass set to 25 u, under restraints that keep the channel whole, its back bonds free of anions, the anions apart and the film unpolarised. Then r²SCAN relaxed it for up to about eight steps at one k-point, with the channel's inner planes held, and lined up the two sides by the potentials at their atoms. The insulator's edges are medians over 6 cells of the glass alone, which PET-MAD quenched and r²SCAN relaxed. They are from PBE0 with 1/ε∞ of exact exchange, in one snapshot of PET-MAD's zero-point and 300 K vibrations. The channel's edges are HSE06's at r²SCAN's lattice, with the valence edge raised as spin–orbit coupling raises r²SCAN's. The code is our DFT code, but for the channel's lattice and spin–orbit shift and the glass's ε∞, which are VASP's. The optical permittivity is from r²SCAN in VASP.", "check_against_measurements": {"summary": "This method failed its check, against internal photoemission from one group on 12 channels and photoemission from seven groups on silicon. Between channels, a change in the insulator's conduction edge over the channel's valence edge was 0.68 eV off (root mean square), where 0.5 was allowed and predicting no change gives 0.70. A change of insulator was 0.69 eV off for electrons, against 0.64, and 0.87 for holes, against 0.92. Without silica, both were about twice as far off as predicting no change. Against internal photoemission, the conduction edges of insulators other than silica lay 0.5 eV too low on silicon, on average, and 0.5 eV too high on germanium. Barriers for holes were 0.7 eV too high on average, and Al₂O₃'s and HfO₂'s on silicon 0.9 to 2.3 eV too high. Nine of the alloy channels weren't compared, SiGe among them. The channel's gap, which the barrier for electrons subtracts, is unchecked, as are the density, the permittivity and the bonds.", "properties": {}}, "caveats": ["The potential feels no long-range field, and it sets where the ions near the interface end up, and so the interface's dipole. Melting eight pairs again in r²SCAN moved their mean barriers by up to 0.7 eV, and the standard errors leave that out.", "A stack has a gap if r²SCAN gives it over 0.3 eV at its one k-point. The others are averaged in, and the mean is unsound if they are the majority.", "By our own rule, a cell is partly crystallised if its cations' strongest Bragg peak is over half a perfect crystal's. Glassy ones have 0.15 to 0.4 of it, and some lie between.", "The hybrid's gaps of these glasses can miss those of real films by about 2 eV either way. Silica's is 9.9 eV against a measured 8.9 (Afanas'ev and Stesmans, 2000)."], "percent_of_stacks_with_a_gap": 100.0, "channel_gap_ev": 1.329, "values": {"electron_barrier_ev": 2.219, "hole_barrier_ev": 1.988, "insulator_gap_ev": 5.537, "density_g_cm3": 3.594, "optical_permittivity": 4.29}, "standard_errors_of_sampling": {"electron_barrier_ev": 0.106, "hole_barrier_ev": 0.085, "insulator_gap_ev": 0.132, "density_g_cm3": 0.029, "optical_permittivity": 0.053}, "standard_deviation_between_stacks_ev": 0.2, "with_the_glass_edges_from": {"r2scan": {"electron_barrier_ev": 1.437, "hole_barrier_ev": 1.167}, "hse06": {"electron_barrier_ev": 2.042, "hole_barrier_ev": 1.829}, "dielectric_dependent_pbe0_at_rest": {"electron_barrier_ev": 2.352, "hole_barrier_ev": 2.138}}, "partly_crystallised_but_counted_with_the_rest": {"stacks": "0 of 10", "cells_of_the_glass": "0 of 6"}, "definitions": "The barrier for holes is the channel's valence edge less the insulator's, and that for electrons is the insulator's conduction edge less the channel's. By our own rule, the glass's valence edge passes over one filled level for every 20 anions, which in oxides usually puts it 0.2 to 0.7 eV under the highest, and with nitrogen can put it further. Its conduction edge passes over up to as many empty levels that are spread over fewer than ten atoms.", "run_times": ["r²SCAN and HSE06 on the channel's crystal in our DFT code (8 atoms): 28 s on 16 vCPUs (AMD EPYC).", "melt, quench and vibrations of the glass with PET-MAD, 6 runs (104 atoms): 1,713 to 5,032 s each on 4 vCPUs (AMD EPYC).", "r²SCAN relaxation of the glass in our DFT code, 6 runs (104 atoms): 136 to 363 s each on 16 vCPUs (AMD EPYC).", "levels of the glass in our DFT code, once with HSE06 and twice with dielectric-dependent PBE0, 6 runs (104 atoms): 237 to 515 s each on 16 vCPUs (AMD EPYC, Intel Xeon).", "melt and quench of the insulator on the channel with PET-MAD, 10 runs (243 atoms): 676 to 1,397 s each on 16 vCPUs (AMD EPYC, Intel Xeon).", "r²SCAN relaxation of the stack in our DFT code, 10 runs (243 atoms): 240 to 429 s each on 16 vCPUs (AMD EPYC, Intel Xeon)."]}